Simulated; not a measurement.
{"formula": "RbZr2(AsO4)3", "space_group": "R-3c", "property": "electronic permittivity and Born charges", "method": {"name": "HSE06 perturbation theory, with the ions held, on the structure from r²SCAN", "program": "dft", "known_error": "In our tests of HSE06 on 19 crystals without moments, the electronic permittivity was typically 2% from the measured one, and at worst 35% too low."}, "notes": ["The indices and the reflectance, at normal incidence, hold well below the gap and above the vibrations, and the polarisability is by Clausius and Mossotti's relation. A single permittivity is a mean over directions, and the single index and the reflectance follow from the mean electronic permittivity. The principal indices are listed lowest first, and the birefringence is their spread.", "Tensors have x along a and y in the plane of a and b, and a Born tensor is that of the atom at its site's listed position, with a row for each direction of the field. An element's sites are numbered in the structure's order.", "The structure's stability wasn't tested in HSE06.", "The remaining notes are on the crystal's structure and ground state.", "The gap in r²SCAN is typically 20 to 30% too narrow, by our tests."], "values": {"electronic_permittivity": 2.88, "refractive_index": 1.7, "principal_refractive_indices": [1.689, 1.689, 1.715], "birefringence": 0.026, "reflectance_below_the_gap": 0.067, "electronic_polarisability_Å3_per_formula_unit": 27.3, "electronic_permittivity_tensor": [[2.85, 0, 0], [0, 2.85, 0], [0, 0, 2.94]], "born_charges_e": [{"site": "Rb", "mean": 1.27, "tensor": [[1.16, 0, 0], [0, 1.16, 0], [0, 0, 1.49]]}, {"site": "Zr", "mean": 5.79, "tensor": [[5.61, -0.37, 0], [0.37, 5.61, 0], [0, 0, 6.15]]}, {"site": "As", "mean": 4.1, "tensor": [[4.4, 0, 0], [0, 3.92, -0.51], [0, -0.69, 3.97]]}, {"site": "O1", "mean": -2.18, "tensor": [[-1.41, 0.8, 0.46], [0.84, -3.2, -1.12], [0.51, -1.12, -1.93]]}, {"site": "O2", "mean": -2.01, "tensor": [[-1.45, 0.63, 0.65], [0.53, -2.23, -1.12], [0.54, -1.11, -2.35]]}]}, "structure": {"cell": {"a": 9.046, "c": 25.158}, "sites": [["Rb", "6b", 0, 0, 0], ["Zr", "12c", 0, 0, 0.1491], ["As", "18e", 0.281, 0, 0.25], ["O", "36f", 0.03, 0.195, 0.9014], ["O", "36f", 0.0576, 0.2091, 0.197]], "relaxed_in": "r²SCAN", "starting_structure": "a calculated one from the Materials Project"}, "ground_state": {"method": "r²SCAN", "program": "dft", "energy_above_hull_meV_per_atom": 0, "magnetic_order": "none"}, "run_times": {"this_property": ["HSE06 single point (36 atoms, 9 k-points): 26 s on 16 vCPUs (AMD EPYC).", "HSE06 DFPT permittivity and Born charges with their ground state (36 atoms, 9 k-points, further k-points of its own for the field's response): 1.7 min on 32 vCPUs (AMD EPYC).", "Together these used 61 vCPU-minutes."]}}